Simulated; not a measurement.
{"material": "amorphous SiO₂/largely crystalline HfO₂ with an oxide layer of 75% Sn and 25% Lu", "family": "dipole layers between amorphous silica and largely crystalline hafnia", "design": {"dopant": "Lu", "codopant": "Sn", "share": 75}, "added_cations_1e14_per_cm2": {"Lu": 1.81, "Sn": 5.44}, "method": "Learned potentials made this structure. NEP89 quenched the two films, and PET-MAD relaxed them, and then, with every mass set to 25 u, melted the middle of the stack at 5000 K, held it at 3200 K for 4.5 ps, cooled it to 1400 K in 9 ps and then to 100 K, and relaxed it. r²SCAN at 500 eV (PAW, Γ point, dipole correction) then relaxed it for up to 12 steps, towards 0.12 eV/Å. Atoms tagged 0 stayed where the potentials put them, and those tagged 2 moved as one body. The undoped stacks' and crystalline oxides' values were calculated beforehand in the DFT code, with the same PAW files. A threshold shift is the vacuum step of a blank, which is the same stack with a layer of HfO₂, less this stack's.", "check_against_measurements": "This method missed its check: for six elements, differences between mean shifts were 0.32 V off, where 0.25 was allowed and predicting no change gives 0.44. That supports a large change's direction, and not its size. The other quantities are unchecked. No measured shift was compared for Lu. No measured shift was compared for Sn.", "limits": "There is no silicon channel, gate metal or fixed charge, and the layer was put at the interface by hand. The potentials have no explicit long-range electrostatics. PET-MAD's energies favour large dipoles more than r²SCAN's do, so it probably exaggerates differences between layers. The slab's free faces can set its gap. The melt's height is fixed by an assumed volume for each oxide, which the added thickness mostly repeats.", "note": "This is one small glass. Its step scatters from glass to glass by 0.6 to 1.2 V, depending on the layer, so only the mean of many is a prediction. A state's shares are as the DFT code divides it among the atoms, and another division would give other shares.", "zero_of_the_shifts": "The blank only adds HfO₂ to HfO₂, which should shift nothing, yet its vacuum step lies 0.26 ± 0.05 V from that of the stack with no layer, for an unknown cause. So the zero of these shifts is unsure by about that much, and those from the blank were mostly more negative than the measured ones. This layer's mean shift is negative from the blank and positive from the stack with no layer, so the calculation doesn't show which way it moves a threshold.", "threshold_shift_of_all_cells_V": {"mean": -0.09, "standard_error": 0.071, "cells": 122, "mean_from_the_stack_with_no_layer": 0.162}, "r2SCAN": {"vacuum_step_hafnia_less_silica_eV": -0.587, "slab_gap_eV": 2.765, "highest_filled_state_shares": {"Si": 0.0, "O": 0.95, "Hf": 0.05, "Sn": 0.0, "Lu": 0.0}, "lowest_empty_state_shares": {"Si": 0.04, "O": 0.59, "Hf": 0.04, "Sn": 0.32, "Lu": 0.01}, "threshold_shift_V": -1.039, "largest_force_left_eV_per_angstrom": 0.087, "dopants": {"Lu": {"effective_coordination_number": 4.63, "oxygen_bond_angstrom": 2.184, "share_of_its_oxygens_on_Si": 0.56, "share_of_its_oxygens_on_Hf": 0.44}, "Sn": {"effective_coordination_number": 4.47, "oxygen_bond_angstrom": 1.991, "share_of_its_oxygens_on_Si": 0.52, "share_of_its_oxygens_on_Hf": 0.33}}, "Si_O_Si_bridges": 39, "oxygens_on_one_Si": 18, "O_O_bonds": 0}, "structure_from_the_learned_potentials": {"cell_angstrom": [10.5, 10.5, 29.0], "elements": "Si Si O O Si O O Si O Si Si Si O O O O Si Si O O O O Si O O O O O Si O Si O O O O O Si O Si O Si O O O O O O O O O Si O Si Si Si Si O Si O O O O O Si Si O O O O O O Si O O O O O O Hf O O O O O Hf O O Hf O Hf O O Hf O O O Hf Hf O Hf Hf O O Hf O O O O Hf Hf O Hf Hf Hf O O O O Hf O O O O O O O Hf O Hf Hf O O Hf O O O O Hf Hf Hf O Hf O O O Sn O O Sn Sn O Lu Lu Sn O O O O O Sn Sn O O O O O O", "tags": "10011110111001011101001010100101101010011100011111101000111000010011101011221221211222222111112112122221121222212121111222111111212221212121112211111111111111111111111", "positions_angstrom": [[7.15, 2.732, 14.25], [10.06, 7.42, 6.127], [2.42, 7.739, 7.265], [3.727, 8.212, 9.598], [2.576, 10.122, 16.456], [0.685, 3.503, 9.308], [6.232, 5.934, 9.643], [6.4, 3.985, 6.673], [6.137, 10.032, 10.906], [1.398, 1.938, 13.06], [8.163, 2.733, 11.193], [7.18, 6.887, 5.82], [9.618, 8.591, 7.178], [2.427, 8.612, 11.773], [2.889, 2.609, 8.189], [0.457, 9.196, 9.263], [0.399, 3.564, 10.911], [7.633, 5.174, 9.228], [6.654, 5.325, 5.73], [6.253, 7.849, 12.46], [2.307, 5.9, 5.469], [6.117, 7.909, 5.09], [5.068, 5.423, 10.693], [0.992, 3.598, 6.663], [4.29, 4.255, 9.821], [8.722, 7.001, 5.261], [8.108, 9.902, 12.699], [6.251, 1.048, 8.237], [8.091, 9.01, 7.543], [7.746, 3.941, 15.146], [3.432, 8.661, 8.115], [1.998, 0.44, 10.343], [4.044, 0.134, 15.747], [0.709, 1.144, 8.111], [7.908, 4.134, 10.444], [4.889, 4.062, 7.243], [6.348, 6.358, 13.192], [2.571, 5.163, 7.944], [4.986, 8.916, 5.715], [5.831, 5.204, 12.113], [1.411, 10.432, 8.925], [1.269, 0.289, 12.738], [0.806, 8.001, 5.223], [0.138, 6.085, 6.888], [6.625, 2.439, 6.092], [0.025, 7.996, 13.83], [7.578, 1.533, 10.317], [7.914, 6.052, 13.472], [9.751, 2.456, 11.232], [8.889, 6.176, 9.02], [2.828, 7.442, 10.694], [2.778, 10.134, 8.108], [2.444, 10.228, 11.7], [1.266, 2.675, 7.998], [3.678, 4.028, 8.309], [6.469, 0.862, 6.612], [3.852, 6.358, 11.249], [6.616, 9.429, 12.392], [4.797, 0.976, 19.656], [7.447, 4.266, 7.872], [7.717, 10.283, 6.556], [4.834, 8.659, 7.321], [3.55, 8.438, 5.028], [6.882, 0.281, 9.62], [1.484, 5.181, 6.718], [7.299, 7.582, 7.306], [1.628, 2.927, 11.808], [7.864, 9.577, 9.042], [1.584, 0.961, 16.497], [5.354, 0.035, 5.687], [9.426, 7.746, 11.433], [2.321, 7.546, 5.65], [5.122, 4.056, 19.71], [0.184, 3.002, 19.367], [3.669, 4.366, 23.921], [6.114, 7.86, 23.968], [7.691, 0.811, 20.32], [6.434, 6.108, 22.156], [7.551, 0.86, 22.436], [0.145, 2.074, 14.037], [3.713, 6.105, 21.96], [3.783, 0.434, 12.202], [2.997, 5.834, 18.11], [8.968, 9.608, 21.959], [7.551, 4.359, 22.442], [8.922, 7.86, 23.917], [3.668, 0.861, 23.911], [2.302, 7.857, 22.438], [6.109, 0.856, 23.961], [8.53, 1.295, 16.759], [2.614, 9.983, 18.091], [7.645, 1.352, 14.971], [3.802, 2.604, 19.866], [9.802, 2.802, 16.417], [8.915, 0.862, 23.913], [9.672, 0.834, 18.51], [1.349, 4.722, 18.721], [10.216, 6.108, 23.545], [7.929, 4.379, 20.162], [2.302, 4.359, 22.442], [4.967, 9.606, 23.54], [6.433, 2.61, 22.154], [1.188, 9.609, 22.158], [4.055, 6.102, 19.768], [2.996, 7.818, 20.245], [6.113, 4.355, 23.972], [5.517, 2.659, 14.222], [8.961, 2.613, 21.96], [4.964, 6.107, 23.548], [2.299, 0.86, 22.441], [3.712, 2.616, 21.962], [8.701, 6.292, 19.627], [7.554, 7.858, 22.442], [6.425, 4.404, 18.188], [1.183, 6.108, 22.151], [2.621, 4.468, 20.345], [5.208, 4.314, 16.712], [7.554, 7.773, 20.432], [1.165, 1.267, 18.589], [8.92, 4.366, 23.918], [3.715, 9.606, 21.956], [1.182, 2.609, 22.151], [5.441, 8.931, 19.29], [10.069, 6.931, 16.42], [5.643, 6.256, 18.533], [0.09, 6.032, 19.461], [4.437, 6.123, 16.256], [8.717, 8.265, 18.507], [10.214, 9.607, 23.547], [8.773, 2.464, 19.78], [0.864, 7.856, 23.968], [0.858, 0.86, 23.97], [4.964, 2.608, 23.547], [2.74, 5.966, 15.24], [0.862, 4.356, 23.968], [4.576, 8.108, 16.57], [3.671, 7.859, 23.91], [3.749, 9.701, 19.801], [10.213, 2.609, 23.545], [7.272, 9.514, 19.406], [0.765, 4.677, 16.82], [9.305, 4.819, 16.057], [6.438, 9.607, 22.148], [8.961, 6.11, 21.96], [9.587, 10.163, 15.874], [9.705, 6.341, 12.781], [7.117, 10.139, 17.304], [1.89, 8.922, 15.667], [5.854, 9.331, 15.812], [1.162, 7.068, 15.206], [1.539, 6.731, 10.07], [1.337, 2.936, 15.707], [9.84, 10.126, 13.734], [8.862, 8.476, 16.593], [7.411, 8.207, 15.332], [10.469, 5.021, 11.445], [2.682, 2.183, 14.076], [2.492, 2.789, 18.224], [8.24, 5.424, 17.725], [10.241, 7.407, 9.728], [4.401, 1.119, 13.929], [5.725, 10.024, 13.787], [7.586, 2.588, 18.104], [2.237, 0.897, 20.269], [7.622, 2.76, 12.7], [10.5, 5.354, 14.388], [5.493, 6.293, 14.554]]}, "structure_after_r2SCAN": {"cell_angstrom": [10.5, 10.5, 29.0], "elements": "Si Si O O Si O O Si O Si Si Si O O O O Si Si O O O O Si O O O O O Si O Si O O O O O Si O Si O Si O O O O O O O O O Si O Si Si Si Si O Si O O O O O Si Si O O O O O O Si O O O O O O Hf O O O O O Hf O O Hf O Hf O O Hf O O O Hf Hf O Hf Hf O O Hf O O O O Hf Hf O Hf Hf Hf O O O O Hf O O O O O O O Hf O Hf Hf O O Hf O O O O Hf Hf Hf O Hf O O O Sn O O Sn Sn O Lu Lu Sn O O O O O Sn Sn O O O O O O", "tags": "10011110111001011101001010100101101010011100011111101000111000010011101011221221211222222111112112122221121222212121111222111111212221212121112211111111111111111111111", "positions_angstrom": [[7.124, 2.718, 14.21], [10.06, 7.42, 6.127], [2.42, 7.739, 7.265], [3.735, 8.204, 9.59], [2.54, 10.091, 16.405], [0.684, 3.516, 9.291], [6.224, 5.937, 9.628], [6.4, 3.985, 6.673], [6.115, 10.037, 10.889], [1.394, 1.945, 13.028], [8.16, 2.73, 11.168], [7.18, 6.887, 5.82], [9.618, 8.591, 7.178], [2.435, 8.612, 11.763], [2.889, 2.609, 8.189], [0.45, 9.188, 9.243], [0.394, 3.574, 10.891], [7.628, 5.179, 9.223], [6.654, 5.325, 5.73], [6.234, 7.836, 12.416], [2.307, 5.9, 5.469], [6.117, 7.909, 5.09], [5.067, 5.42, 10.684], [0.992, 3.598, 6.663], [4.291, 4.252, 9.813], [8.722, 7.001, 5.261], [8.084, 9.881, 12.667], [6.251, 1.048, 8.237], [8.091, 9.01, 7.543], [7.712, 3.931, 15.099], [3.432, 8.661, 8.115], [1.988, 0.433, 10.332], [4.008, 0.125, 15.71], [0.709, 1.144, 8.111], [7.898, 4.135, 10.431], [4.889, 4.062, 7.243], [6.334, 6.358, 13.17], [2.571, 5.163, 7.944], [4.986, 8.916, 5.715], [5.83, 5.195, 12.096], [1.404, 10.428, 8.918], [1.28, 0.294, 12.715], [0.806, 8.001, 5.223], [0.138, 6.085, 6.888], [6.625, 2.439, 6.092], [0.028, 7.997, 13.753], [7.591, 1.524, 10.294], [7.9, 6.053, 13.454], [9.749, 2.463, 11.204], [8.888, 6.172, 8.992], [2.833, 7.44, 10.686], [2.778, 10.134, 8.108], [2.45, 10.226, 11.686], [1.266, 2.675, 7.998], [3.678, 4.028, 8.309], [6.469, 0.862, 6.612], [3.848, 6.351, 11.24], [6.591, 9.416, 12.37], [4.752, 0.96, 19.568], [7.447, 4.266, 7.872], [7.717, 10.283, 6.556], [4.834, 8.659, 7.321], [3.55, 8.438, 5.028], [6.878, 0.275, 9.617], [1.484, 5.181, 6.718], [7.299, 7.582, 7.306], [1.622, 2.939, 11.782], [7.863, 9.577, 9.037], [1.535, 0.912, 16.444], [5.354, 0.035, 5.687], [9.375, 7.728, 11.381], [2.321, 7.546, 5.65], [5.087, 4.015, 19.617], [0.15, 2.984, 19.28], [3.659, 4.341, 23.85], [6.104, 7.835, 23.898], [7.668, 0.796, 20.247], [6.424, 6.084, 22.086], [7.541, 0.836, 22.366], [0.137, 2.071, 13.997], [3.703, 6.08, 21.89], [3.785, 0.445, 12.175], [2.978, 5.81, 18.043], [8.958, 9.583, 21.889], [7.542, 4.335, 22.372], [8.912, 7.836, 23.846], [3.658, 0.836, 23.841], [2.292, 7.833, 22.367], [6.099, 0.831, 23.891], [8.51, 1.297, 16.713], [2.584, 9.944, 18.033], [7.604, 1.333, 14.931], [3.761, 2.579, 19.79], [9.771, 2.798, 16.354], [8.906, 0.838, 23.842], [9.642, 0.809, 18.45], [1.316, 4.709, 18.657], [10.206, 6.083, 23.475], [7.902, 4.358, 20.097], [2.293, 4.335, 22.372], [4.957, 9.581, 23.469], [6.423, 2.586, 22.083], [1.178, 9.584, 22.088], [4.037, 6.075, 19.704], [2.98, 7.79, 20.172], [6.103, 4.33, 23.901], [5.494, 2.652, 14.154], [8.951, 2.589, 21.889], [4.955, 6.082, 23.477], [2.289, 0.835, 22.37], [3.702, 2.591, 21.891], [8.673, 6.268, 19.555], [7.544, 7.833, 22.371], [6.394, 4.378, 18.109], [1.174, 6.083, 22.08], [2.589, 4.447, 20.271], [5.179, 4.309, 16.635], [7.53, 7.743, 20.363], [1.131, 1.233, 18.53], [8.91, 4.341, 23.847], [3.706, 9.581, 21.885], [1.172, 2.584, 22.08], [5.424, 8.916, 19.227], [10.023, 6.934, 16.338], [5.637, 6.234, 18.488], [0.059, 6.017, 19.38], [4.39, 6.113, 16.214], [8.682, 8.242, 18.433], [10.205, 9.583, 23.476], [8.744, 2.453, 19.724], [0.854, 7.831, 23.897], [0.848, 0.835, 23.899], [4.954, 2.584, 23.476], [2.707, 5.953, 15.182], [0.853, 4.331, 23.898], [4.546, 8.103, 16.524], [3.662, 7.834, 23.84], [3.731, 9.672, 19.734], [10.204, 2.584, 23.474], [7.257, 9.488, 19.361], [0.735, 4.693, 16.755], [9.274, 4.812, 15.994], [6.428, 9.582, 22.078], [8.952, 6.086, 21.889], [9.562, 10.152, 15.821], [9.68, 6.343, 12.742], [7.086, 10.133, 17.253], [1.871, 8.892, 15.6], [5.828, 9.32, 15.781], [1.128, 7.046, 15.147], [1.545, 6.737, 10.052], [1.333, 2.921, 15.695], [9.828, 10.136, 13.691], [8.823, 8.471, 16.527], [7.366, 8.194, 15.281], [10.458, 5.034, 11.403], [2.675, 2.188, 14.046], [2.44, 2.765, 18.131], [8.208, 5.401, 17.653], [10.244, 7.395, 9.71], [4.384, 1.109, 13.91], [5.696, 10.004, 13.757], [7.558, 2.574, 18.042], [2.204, 0.878, 20.202], [7.614, 2.75, 12.668], [10.484, 5.345, 14.322], [5.459, 6.299, 14.512]]}, "run_times": ["melt and quench of 2 cells with the learned potential PET-MAD, 64 runs (167 atoms): 2,305 to 6,877 s each on 4 vCPUs (AMD EPYC, Intel Xeon).", "r²SCAN relaxation, 128 runs (167 atoms): 154 to 1,148 s each on 16 vCPUs (AMD EPYC, Intel Xeon).", "HSE06 single point, 4 runs (167 atoms): 559 to 958 s each on 16 vCPUs (AMD EPYC, Intel Xeon)."]}